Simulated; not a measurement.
{"formula": "C13H13N", "space_group": "P2_1", "property": "effective masses", "method": {"name": "r²SCAN+rVV10 without spin–orbit coupling or phonons, as the bare bands' conductivity masses, averaged over each edge's carriers at 300 K", "program": "The DFT code and BoltzTraP2 26.3.1"}, "notes": ["A carrier's mass is the harmonic mean over directions.", "The distance to the next band is the least at one k-point, among the states within 0.1 eV of the edge.", "Values are capped at 50 mₑ. A heavier mass is only rough, and the interpolation's noise can make it far too light.", "Coordinates of k are in the reciprocal axes of the conventional cell.", "The remaining notes are on the crystal's structure and ground state.", "In a crystal of molecules, the gap in r²SCAN+rVV10 was typically 35 to 45% narrower than by G₀W₀ in our tests."], "structure": {"cell": {"a": 8.231, "b": 6.277, "c": 8.955, "beta": 100.76}, "sites": [["C", "2a", 0.0121, 0, 0.3917], ["C", "2a", 0.0377, 0.7738, 0.813], ["C", "2a", 0.0679, 0.3258, 0.7159], ["C", "2a", 0.0935, 0.164, 0.3041], ["C", "2a", 0.1493, 0.621, 0.9126], ["C", "2a", 0.1691, 0.4088, 0.8618], ["C", "2a", 0.2816, 0.2798, 0.9522], ["C", "2a", 0.3378, 0.5681, 0.1346], ["C", "2a", 0.3711, 0.3563, 0.0913], ["C", "2a", 0.421, 0.646, 0.2766], ["C", "2a", 0.4321, 0.812, 0.6744], ["C", "2a", 0.4663, 0.0205, 0.63], ["C", "2a", 0.488, 0.2313, 0.189], ["H", "2a", 0.0156, 0.3834, 0.1147], ["H", "2a", 0.0303, 0.7249, 0.2545], ["H", "2a", 0.0809, 0.5781, 0.554], ["H", "2a", 0.1023, 0.9289, 0.4833], ["H", "2a", 0.1165, 0.8709, 0.7535], ["H", "2a", 0.1454, 0.2219, 0.6605], ["H", "2a", 0.1625, 0.283, 0.38], ["H", "2a", 0.182, 0.0832, 0.2461], ["H", "2a", 0.3017, 0.1169, 0.9187], ["H", "2a", 0.3437, 0.7143, 0.5992], ["H", "2a", 0.3938, 0.807, 0.3087], ["H", "2a", 0.4034, 0.0822, 0.5213], ["H", "2a", 0.4883, 0.5704, 0.8456], ["N", "2a", 0.229, 0.6967, 0.0437]], "relaxed_in": "r²SCAN+rVV10", "starting_structure": "a measured one from the Crystallography Open Database"}, "values": {"electron_mass_mₑ": 18, "electron_masses_by_direction_mₑ": {"along b": 11, "at 3° from the normal to the bc plane": 15, "at 3° from c": "over 50"}, "electron_density_of_states_mass_mₑ": 16, "effective_density_of_conduction_states_at_300_K_per_cm3": 1.7e+21, "conduction_bottom_at": "zone-boundary point k = (0, 0, 0.5)", "distance_to_the_next_conduction_band_eV": 0.0, "hole_mass_mₑ": 7.1, "hole_masses_by_direction_mₑ": {"along [10−1]": 5.8, "along b": 8.1, "at 6° from [101]": 8.1}, "hole_density_of_states_mass_mₑ": 9.4, "effective_density_of_valence_states_at_300_K_per_cm3": 7.2e+20, "valence_top_at": "zone-boundary point k = (0.5, 0, −0.5)", "distance_to_the_next_valence_band_eV": 0.0}, "ground_state": {"method": "r²SCAN+rVV10", "program": "dft", "energy_above_hull_meV_per_atom": 121, "magnetic_order": "none"}, "notes_on_the_results": {"notes": ["Electrons, whose edge lies at the zone-boundary point k = (0, 0, 0.5): 11.3 mₑ along b, 14.6 at 3° from the normal to the bc plane and 69 at 3° from c, with a harmonic mean of 17.5. Their density-of-states mass, with all bands and valleys, is 16.3 mₑ. At the edge's own wavevector, the next band lies 0.21 eV higher. Among the states within 0.1 eV of the edge, that vertical distance falls to zero.", "The remaining notes are on the crystal's structure and ground state.", "Its volume ends 9% smaller than in the measured structure from which it began. The calculation leaves out thermal and zero-point expansion."], "on_the_method": {"known_error": "We have no test on crystals of molecules or on bands as narrow as its electrons' and holes', whose masses depend strongly on the functional, and whose real carriers often hop as small polarons."}}, "run_times": {"this_property": ["r²SCAN+rVV10 single point with band energies, 6 runs (54 atoms, 24 k-points): from 9 s (bands at 2 k-points) to 79 s (bands at 320 k-points) on 16 vCPUs (AMD EPYC), summing to 3.9 min.", "BoltzTraP2, band interpolation and Boltzmann transport (54 atoms, 6 bands, 440 irreducible k-points): 3 s on 4 vCPUs (AMD EPYC).", "Together these used 63 vCPU-minutes."]}}